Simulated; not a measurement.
{"formula": "RbAuO", "space_group": "I4/mmm", "property": "relaxed structure and formation energy", "method": {"name": "r²SCAN", "program": "dft", "known_error": "On oxides and halides in our tests, it missed measured formation enthalpies by 0.07 eV per atom and volumes by 1% on average. Its competing phases and elements may have used one too. Put on one zero, their energies agreed within 0.13 meV per atom in nine of ten, but about one magnetic run in fifty ended in another state."}, "notes": ["A learned potential took the relaxation's first steps, and DFT finished it. No distortion of lower symmetry was looked for, except any that an order of spins or orbitals brings, so the crystal may be unstable against one.", "The values with spin–orbit coupling rest on a further run, with no atom moved. All the others leave it out.", "The hull is built from a list of measured and predicted phases of these elements, in the same method. Most of those were relaxed by a learned potential and then loosely by DFT, which in a few left the potential's cell as it was.", "In our tests the cohesive energies of 22 transition metals missed by 0.4 eV per atom on average, and a compound carries its elements' errors in proportion.", "The formation energy is relative to bcc Rb, fcc Au and O₂ molecules.", "Our list of phases has no other structure of this formula, so none was compared.", "In our tests on compounds of Rh, Ir, Pd, Pt or Au with oxygen or a halogen, the gap in r²SCAN was typically 30 to 50% narrower than HSE06's, which may itself be too wide."], "values": {"formation_energy_eV_per_atom": -0.936, "energy_above_hull_meV_per_atom": 0, "cohesive_energy_eV_per_atom": 3.27, "band_gap_eV": 1.79, "gap_is_direct": false, "least_direct_gap_eV": 1.87, "density_g_per_cm3": 6.86, "volume_Å3_per_atom": 24.08, "magnetic_order": "none", "formation_energy_with_spin_orbit_eV_per_atom": -0.93, "band_gap_with_spin_orbit_eV": 1.72, "least_direct_gap_with_spin_orbit_eV": 1.8, "dimensions_of_bonding": 3, "is_polar": false, "nearest_neighbours_Å": {"Au–O": 2.03, "Rb–O": 2.86}, "neighbours": {"Rb": "4 O (2 at 2.86 and 2 at 2.92 Å) [RbO₄, with angles of 92, 95 and 173°]", "Au": "2 O at 2.03 Å (176° apart) and 2 Au at 2.97 Å", "O": "2 Au at 2.03 Å (94° apart) and 4 Rb (2 at 2.86 and 2 at 2.92 Å) [OAu₂Rb₄ octahedron, angles 85 to 94°]"}, "shortest_distances_of_other_pairs_Å": {"Rb–Au": 3.52, "Rb–Rb": 3.85}, "lowest_mixture_of_other_formulas": [{"formula": "Rb3AuO3", "space_group": "C2/m", "share_of_atoms": 0.778, "formation_energy_eV_per_atom": -1.102, "structure_is_from": "our own calculations"}, {"formula": "Au", "share_of_atoms": 0.222}], "energy_above_that_mixture_meV_per_atom": -78}, "structure": {"cell": {"a": 9.953, "c": 5.833}, "sites": [["Rb", "8i", 0.3063, 0, 0], ["Au", "8h", 0.3506, 0.3506, 0], ["O", "8j", 0.2116, 0.5, 0]], "relaxed_in": "r²SCAN", "before_relaxation": {"source": "a calculated one from the Materials Project", "space_group": "I4/mmm", "cell": {"a": 9.967, "c": 5.827}, "sites": [["Rb", "8i", 0.3063, 0, 0], ["Au", "8h", 0.3506, 0.3506, 0], ["O", "8j", 0.2116, 0.5, 0]]}}, "notes_on_the_results": {"notes": ["The relaxed crystal is itself among the listed phases, one from the Materials Project, and the Materials Project or the COD lists a sample in its space group.", "No moments survive from a start with parallel spins.", "The band gap is indirect, from the zone-boundary point k = (1, 0, 0) to Γ. The least direct gap lies at Γ. Here k is in the reciprocal axes of the conventional cell."]}, "run_times": {"relaxation_and_ground_state": ["r²SCAN single point, 3 runs (12 atoms): from 6 s (32 k-points, spin-polarised) to 16 s (160 k-points) on 4 vCPUs (AMD EPYC), summing to 29 s.", "r²SCAN relaxation (12 atoms, 32 k-points, 5 steps): 14 s on 4 vCPUs (AMD EPYC).", "r²SCAN single point with band energies, 2 runs (12 atoms, 32 k-points): 10 s (bands at 11 k-points) and 14 s (bands at 40 k-points) on 4 vCPUs (AMD EPYC).", "r²SCAN+SOC single point with band energies (12 atoms, 24 k-points, bands at 9 k-points): 8 s on 16 vCPUs (AMD EPYC).", "Together these used 6.6 vCPU-minutes."]}}